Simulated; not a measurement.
{"step": "TaCp(CO)* → Ta(CO)* + (Cp)*", "abbreviations": {"Cp": "cyclopentadienyl, C5H5"}, "face": "ε-TaN(10-11)", "about": "Part of a network of reactions for the thermal atomic layer deposition of TaN on itself. The slab was cut from the crystal at rev-vdW-DF2's lattice (a = 5.210, c = 2.913 Å), and is 9.2 Å thick, with its lowest 58% of atoms held and N outermost. In rev-vdW-DF2 it had the lowest surface energy of 12 endings with the film's own formula, of 4 low-index faces that aren't polar, each in its smallest cell. In rev-vdW-DF2's tests of this slab with Cl, CO and an adatom, a finer k-mesh than the energies' moved an energy of adsorption by up to 0.02 eV (0.7%), a wider cell (where the site was the same) by 0.006 eV (0.3%), and more held layers by 0.03 eV (1.1%), where the percentages are of those energies' mean size. Vibrations are taken on a rigid slab, so by the reduced mass the stretch of a bond to one of its N, other than H's, can be a quarter or more too low. The film is taken to be this form of the crystal, though it may grow in another, or be amorphous.", "method": "Plane-wave PAW DFT in our DFT code. rev-vdW-DF2 made the structures and vibrations, from starts that learned potentials proposed, and r²SCAN+rVV10, optB88-vdW and RPBE are single points on those structures. optB88-vdW is close kin to rev-vdW-DF2, so their agreement shows little, and RPBE has no dispersion, so it binds large fragments too weakly. A star marks what is adsorbed. Each fragment is alone in its cell on a clean face, where a film that grows is crowded and rough. Energies are electronic, with no zero-point energy unless they say so. The slab is Ta48N48, with its lowest 56 atoms held, in a cell of 1.12 nm² by 25 Å, with a dipole correction. Its k-mesh is 2×2 shifted for structures and 3×3 shifted for energies, which are extrapolated from a Gaussian smearing of 0.2 eV. Each energy had a search for lower electronic states. rev-vdW-DF2's also tested for a magnet, and the other methods have spin only where it found one. Wavenumbers are with the slab held still, so by the reduced mass the stretch of a bond to one of its atoms is too low, by up to about half where that atom is much the lighter. Reactants and products are each at their lowest found, and apart, from runs that aren't among those timed here. Atoms count as bonded within 1.22 times the sum of their covalent radii plus 0.1 Å, and hollows of different stacking aren't told apart.", "search": "The learned potential PET-MAD began 32 scans, and refined the lowest, which it also tried at 24 other places. Another learned potential climbed from 32 copies of the lowest tops. DFT tried 1 of the lowest paths, and a lower one may exist. Moves between sites and conformers are taken to be faster than the step. One calculator jumped between all these structures, which is the likely cause of any warning on its trajectory's energy.", "known_errors": ["Against 15 barriers of small molecules on Ru, Rh, Ir and NiAl, derived from measurements (three are those of functionals that match molecular beams, one of them RPBE), the mean absolute error was 0.41 eV (46% of the mean size) in rev-vdW-DF2, 0.50 (55%) in r²SCAN+rVV10, 0.35 (39%) in optB88-vdW and 0.16 (18%) in RPBE. On average rev-vdW-DF2 put the 7 from the gas 0.56 eV (77%) too low, the 5 splittings on the surface 0.29 eV (31%) too low and the 3 recombinations 0.28 eV (22%) too high. In rev-vdW-DF2, 29 differences between them of over 0.2 eV (0.87 on average) were 58% off, and 86% had the right sign. So rev-vdW-DF2 missed our pass mark (0.2 eV and 25%, with differences under 50% off and 85% right in sign). RPBE met it. Trends between faces are barely tested. No measured case had a halogen, a precursor or a large ligand, or was on Mo or a silicide.", "In all 26 whole reactions that were checked against tabulated enthalpies (of metal halides, carbonyls and RuO₄), all four methods put the way from the gaseous precursor to the film too far uphill, by a mean 1.6 to 1.9 eV a molecule (47% to 57% of the mean size). Their spread doesn't show this error, and how it's shared among the steps is unknown.", "A random 162 steps were searched again on PET-MAD alone, about three times as hard and from another seed. In rev-vdW-DF2 its top was over 0.1 eV lower (about 14% of a typical barrier) in 24, and that much higher in 11. Only 10 of the lower ones were converged saddles that lead to the products, and those were at most 0.5 eV lower.", "As a test of the program alone, VASP made r²SCAN+rVV10 single points on the same structures for 1099 steps of smaller fragments without spin. Its barriers differed from our DFT code's by a mean 0.004 eV (0.6% of their mean size), and by at most 0.03."], "outcome": "On the lowest proposed path DFT found no saddle, and its products relaxed straight back to the reactants. The path may rise further, so the barrier is a lower bound for it. The top is no stationary point: DFT relaxed it with its reacting coordinates held where PET-MAD's path was highest, and with springs on any other bond within the adsorbate that was about to part.", "top_above_the_reactants_eV": {"rev-vdW-DF2": 1.53, "r²SCAN+rVV10": 1.59, "optB88-vdW": 1.52, "RPBE": 1.99, "range": "0.47 eV, 28% of their mean size (0.07 eV without RPBE)"}, "reaction_energy_eV": {"rev-vdW-DF2": 1.29, "r²SCAN+rVV10": 1.2, "optB88-vdW": 1.37, "RPBE": 1.99, "range": "0.79 eV, 54% of their mean size (0.17 eV without RPBE)", "signs": "agree"}, "rates": {"about": "By transition-state theory, at kT/h over the highest in free energy of the top and the two sides, with no tunnelling, diffusion or count of equivalent paths. Where two fragments meet, a constant is per site, and is to be multiplied by both coverages. The adsorbate's atoms vibrate harmonically on a rigid slab, with imaginary modes and those under 50 cm⁻¹ raised to that, which understates the entropy of what is loosely bound.", "°C": [200, 300, 400], "forward": {"rev-vdW-DF2_zero_point_change_to_the_top_eV": -0.13, "rev-vdW-DF2_prefactor_over_the_top_at_300_°C_per_s": "1.3e+12", "log10_rate_constant_per_s": {"rev-vdW-DF2": [-2.9, -0.2, 1.6], "r²SCAN+rVV10": [-3.6, -0.8, 1.2], "optB88-vdW": [-2.8, -0.2, 1.7], "RPBE": [-8.1, -4.5, -1.9], "range": [5.3, 4.3, 3.6], "range_without_RPBE": [0.8, 0.6, 0.5]}}, "backward": {"rev-vdW-DF2_zero_point_change_to_the_top_eV": -0.04, "rev-vdW-DF2_prefactor_over_the_top_at_300_°C_per_s": "8.8e+12", "log10_rate_constant_per_s": {"rev-vdW-DF2": [10.8, 11.2, 11.5], "r²SCAN+rVV10": [9.1, 9.8, 10.3], "optB88-vdW": [11.6, 11.9, 12.1], "RPBE": [13.0, 13.1, 13.1], "range": [3.9, 3.3, 2.8], "range_without_RPBE": [2.5, 2.1, 1.8]}}}, "in_rev-vdW-DF2": {"apart": {"TaCp(CO)*": "Ta to 2 N and 3 Ta; C to 2 Ta; O to 2 Ta", "Ta(CO)*": "Ta to 2 N and 4 Ta; C to 2 Ta; O to 2 Ta", "(Cp)*": "C to 1 Ta (×2); C to 2 Ta; C to 3 Ta"}, "along_the_path": {"before": {"eV_against_the_top_on_the_structures_mesh": -0.7, "parting_Ta1–C2_Å": 2.54, "bonded": "Ta to 2 N and 4 Ta; C to 1 Ta (×3); C to 2 Ta (×2); C to 3 Ta; O to 2 Ta"}, "top": {"eV_against_the_top_on_the_structures_mesh": 0.0, "parting_Ta1–C2_Å": 2.76, "bonded": "Ta to 2 N and 4 Ta; C to 1 Ta (×2); C to 2 Ta (×2); O to 2 Ta"}}, "at_the_top": {"bonds_to_the_slab_Å": {"Ta1–N(s)": [2.01, 2.02], "Ta1–Ta(s)": [2.85, 2.89, 3.05, 3.24], "C2–Ta(s)": [2.45], "C4–Ta(s)": [2.46, 2.65], "C6–Ta(s)": [2.25], "C12–Ta(s)": [2.22, 2.62], "O13–Ta(s)": [2.18, 2.32]}, "own_bonds_Å": {"Ta1–C2": 2.76, "C2–H3": 1.14, "C2–C4": 1.5, "C4–C6": 1.47, "C6–C8": 1.46, "C2–C10": 1.46, "C8–C10": 1.38, "Ta1–C12": 1.98, "C12–O13": 1.33}, "bader_charge_e": -0.78, "bader_charges_e": {"Ta1": 1.65, "C2": -0.37, "C4": -0.28, "C6": -0.3, "C8": -0.07, "C10": -0.05, "C12": -0.34, "O13": -1.15}, "work_function_eV": {"clean": 4.28, "with_it": 3.97}, "d_band_centre_of_the_bonded_atoms_when_clean_eV": 0.94, "largest_move_of_a_slab_atom_Å": 0.26, "wavenumbers_cm-1": "46 108 113 129 156 176 192 234 252 303 312 396 505 535 575 602 713 737 744 791 805 863 874 889 963 999 1018 1074 1169 1178 1229 1248 1342 1426 2496 2999 3099 3117 3127", "structure_Å": "Ta1 0.00 0.00 0.95; C2 1.00 2.47 1.65; H3 0.23 1.96 2.33; C4 0.88 3.95 1.41; H5 -0.06 4.48 1.60; C6 2.14 4.61 1.76; H7 2.16 5.49 2.41; C8 3.07 3.51 2.01; H9 4.13 3.63 2.25; C10 2.40 2.30 2.01; H11 2.86 1.35 2.26; C12 1.58 -1.18 1.00; O13 2.84 -1.57 0.74; Ta(s) -1.76 0.21 -1.29; Ta(s) 0.21 -2.47 -0.83; Ta(s) 0.27 2.80 -0.67; N(s) 0.34 0.74 -0.90; Ta(s) 2.46 0.14 -0.56; N(s) -1.28 -1.36 0.17; Ta(s) 2.35 5.21 -0.40; Ta(s) 3.65 -2.56 -1.20"}}, "run_times": ["a search for a fragment's poses with the learned potential PET-MAD (109 atoms): 1,144 s on 16 vCPUs (AMD EPYC).", "a search for a step's saddles with the learned potential PET-MAD (109 atoms): 1,566 s on 16 vCPUs (Intel Xeon).", "rev-vdW-DF2 search for a saddle and its ends in our DFT code, with the learned potential PET-MAD choosing the steps, 2 runs (109 atoms): 902 to 1,101 s each on 16 vCPUs (AMD EPYC, Intel Xeon).", "rev-vdW-DF2 relaxation of a slab in our DFT code (96 atoms): 72 s on 16 vCPUs (AMD EPYC).", "rev-vdW-DF2 single point on a slab in our DFT code, with a search for lower electronic states, 3 runs (96 to 109 atoms): 51 to 1,871 s each on 16 vCPUs (Intel Xeon).", "r²SCAN+rVV10 single point on a slab in our DFT code, with a search for lower electronic states, 2 runs (96 to 109 atoms): 362 to 514 s each on 16 vCPUs (AMD EPYC, Intel Xeon).", "optB88-vdW single point on a slab in our DFT code, with a search for lower electronic states, 2 runs (96 to 109 atoms): 78 to 132 s each on 16 vCPUs (AMD EPYC).", "RPBE single point on a slab in our DFT code, with a search for lower electronic states, 2 runs (96 to 109 atoms): 153 to 390 s each on 16 vCPUs (Intel Xeon).", "searches for saddles and their ends with a learned potential, and not DFT (109 atoms): 50 s on one shared H100.", "rev-vdW-DF2 force constants of an adsorbate by finite differences in our DFT code, 3 runs (109 atoms): 886 to 1,333 s each on 16 vCPUs (AMD EPYC, Intel Xeon)."]}